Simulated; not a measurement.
{"formula": "C8H7N5O2", "space_group": "P-1", "property": "electric field gradients and quadrupole couplings", "method": {"name": "r²SCAN+rVV10", "program": "dft", "known_error": "In our tests on 74 crystals, 83 quadrupole couplings of various elements lay typically 10% from the measured ones, and within 25% four times in five, though small ones can be far off."}, "notes": ["The gradients are for atoms at rest. Vzz is the tensor's principal value of largest size. A coupling is the size of eQVzz/h, for the isotope's tabulated quadrupole moment Q (Stone, IAEA, INDC(NDS)-0833, 2021). A site's number counts its element's sites in the structure's order.", "Our tests had no ²H, and no ¹⁴N in a molecule. Where water or a CH₃, NH₃ or NH₄ group turns, a measured coupling is an average, and can be far smaller.", "The remaining notes are on the crystal's structure and ground state.", "In a crystal of molecules, the gap in r²SCAN+rVV10 was typically 35 to 45% narrower than by G₀W₀ in our tests."], "caution": "Some of these results are doubtful; see the notes after them.", "values": {"sites": {"C1": {"Vzz_1e21_V_per_m2": -1.83, "asymmetry": 0.55}, "C2": {"Vzz_1e21_V_per_m2": 4.28, "asymmetry": 0.12}, "C3": {"Vzz_1e21_V_per_m2": 2.72, "asymmetry": 0.58}, "C4": {"Vzz_1e21_V_per_m2": 3.01, "asymmetry": 0.14}, "C5": {"Vzz_1e21_V_per_m2": 3.13, "asymmetry": 0.19}, "C6": {"Vzz_1e21_V_per_m2": 3.41, "asymmetry": 0.29}, "C7": {"Vzz_1e21_V_per_m2": 3.22, "asymmetry": 0.25}, "C8": {"Vzz_1e21_V_per_m2": -3.09, "asymmetry": 0.68}, "H1": {"Vzz_1e21_V_per_m2": 2.67, "asymmetry": 0.09, "isotope": "2H", "quadrupole_coupling_size_MHz": 0.184, "highest_NQR_line_MHz": 0.143}, "H2": {"Vzz_1e21_V_per_m2": 2.85, "asymmetry": 0.06, "isotope": "2H", "quadrupole_coupling_size_MHz": 0.197, "highest_NQR_line_MHz": 0.151}, "H3": {"Vzz_1e21_V_per_m2": 2.73, "asymmetry": 0.08, "isotope": "2H", "quadrupole_coupling_size_MHz": 0.189, "highest_NQR_line_MHz": 0.146}, "H4": {"Vzz_1e21_V_per_m2": 2.87, "asymmetry": 0.06, "isotope": "2H", "quadrupole_coupling_size_MHz": 0.198, "highest_NQR_line_MHz": 0.152}, "H5": {"Vzz_1e21_V_per_m2": 2.73, "asymmetry": 0.08, "isotope": "2H", "quadrupole_coupling_size_MHz": 0.189, "highest_NQR_line_MHz": 0.145}, "H6": {"Vzz_1e21_V_per_m2": 2.85, "asymmetry": 0.03, "isotope": "2H", "quadrupole_coupling_size_MHz": 0.197, "highest_NQR_line_MHz": 0.149}, "H7": {"Vzz_1e21_V_per_m2": 2.89, "asymmetry": 0.04, "isotope": "2H", "quadrupole_coupling_size_MHz": 0.2, "highest_NQR_line_MHz": 0.152}, "O1": {"Vzz_1e21_V_per_m2": -22.2, "asymmetry": 0.66, "isotope": "17O", "quadrupole_coupling_size_MHz": 13.8, "highest_NQR_line_MHz": 3.85}, "O2": {"Vzz_1e21_V_per_m2": -22.0, "asymmetry": 0.7, "isotope": "17O", "quadrupole_coupling_size_MHz": 13.6, "highest_NQR_line_MHz": 3.79}, "N1": {"Vzz_1e21_V_per_m2": -8.73, "asymmetry": 0.58, "Vzz_axis": "at 67° to its shortest bond (to N)", "isotope": "14N", "quadrupole_coupling_size_MHz": 4.32, "highest_NQR_line_MHz": 3.86}, "N2": {"Vzz_1e21_V_per_m2": -9.06, "asymmetry": 0.56, "Vzz_axis": "at 47° to its shortest bond (to N)", "isotope": "14N", "quadrupole_coupling_size_MHz": 4.48, "highest_NQR_line_MHz": 3.98}, "N3": {"Vzz_1e21_V_per_m2": -5.12, "asymmetry": 0.87, "Vzz_axis": "at 89° to its shortest bond (to N)", "isotope": "14N", "quadrupole_coupling_size_MHz": 2.53, "highest_NQR_line_MHz": 2.45}, "N4": {"Vzz_1e21_V_per_m2": -9.17, "asymmetry": 0.3, "Vzz_axis": "at 64° to its shortest bond (to N)", "isotope": "14N", "quadrupole_coupling_size_MHz": 4.53, "highest_NQR_line_MHz": 3.74}, "N5": {"Vzz_1e21_V_per_m2": -2.58, "asymmetry": 0.03, "Vzz_axis": "at 61° to its shortest bond (to O)", "isotope": "14N", "quadrupole_coupling_size_MHz": 1.27, "highest_NQR_line_MHz": 0.966}}}, "structure": {"cell": {"a": 6.863, "b": 6.977, "c": 10.273, "alpha": 77.51, "beta": 73.2, "gamma": 68.79}, "sites": [["C", "2i", 0.0964, 0.2059, 0.1796], ["C", "2i", 0.1989, 0.6774, 0.4945], ["C", "2i", 0.1928, 0.0814, 0.0667], ["C", "2i", 0.2074, 0.8723, 0.0875], ["C", "2i", 0.2695, 0.1737, 0.9359], ["C", "2i", 0.2984, 0.7564, 0.9789], ["C", "2i", 0.3609, 0.0591, 0.8267], ["C", "2i", 0.3746, 0.8513, 0.8503], ["H", "2i", 0.1155, 0.8008, 0.4254], ["H", "2i", 0.1466, 0.7998, 0.1879], ["H", "2i", 0.2239, 0.5261, 0.4686], ["H", "2i", 0.2553, 0.336, 0.9197], ["H", "2i", 0.3521, 0.6943, 0.4913], ["H", "2i", 0.3077, 0.5955, 0.9946], ["H", "2i", 0.4188, 0.1285, 0.7247], ["O", "2i", 0.4382, 0.1943, 0.3728], ["O", "2i", 0.4553, 0.5543, 0.7538], ["N", "2i", -0.0116, 0.1454, 0.3029], ["N", "2i", -0.0021, 0.4624, 0.2917], ["N", "2i", 0.0681, 0.6915, 0.6328], ["N", "2i", 0.1032, 0.3994, 0.1721], ["N", "2i", 0.4705, 0.7291, 0.7361]], "relaxed_in": "r²SCAN+rVV10", "starting_structure": "a measured one from the Crystallography Open Database"}, "ground_state": {"method": "r²SCAN+rVV10", "program": "dft", "energy_above_hull_meV_per_atom": 408, "magnetic_order": "none"}, "notes_on_the_results": {"notes": ["By Löwdin's projections, N1's p orbital along the axis of Vzz holds 1.54 electrons, and the two across it 1.11 each on average; N2's p orbital along the axis of Vzz holds 1.47 electrons, and the two across it 1.05 each on average; N4's p orbital along the axis of Vzz holds 1.55 electrons, and the two across it 1.11 each on average. These counts move charge from anions to cations, so they compare only between sites with like neighbours, and to about 0.03 electron. In our tests such counts followed large changes of a gradient, but not always those of about 10%.", "Where the asymmetry is near 1, Vzz's sign and axis say little."]}, "run_times": {"this_property": ["r²SCAN+rVV10 single point with electric field gradients (44 atoms, 108 k-points): 19 s on 16 vCPUs (AMD EPYC).", "r²SCAN+rVV10 single point (44 atoms, 108 k-points): 30 s on 16 vCPUs (AMD EPYC).", "Together these used 13 vCPU-minutes."]}}